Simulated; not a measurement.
{"material": "amorphous Sn₅₀In₂₅Zn₂₅ oxide", "family": "amorphous oxide semiconductors", "design": {"base": "Sn", "second": "Zn", "second_percent": 25, "third": "In", "third_percent": 25, "fourth": null, "fourth_percent": 0}, "nominal_atomic_percent": {"In": 9.52, "O": 61.9, "Sn": 19.05, "Zn": 9.52}, "method": "One cell of this glass, which learned potentials quenched from the melt and DFT then relaxed. One cell's values scatter about the glass's. Springs kept the hot anions from pairing. So fast a quench leaves more disorder than a real glass has, and the composition may really crystallise or unmix. VASP then calculated the cells in r²SCAN+rVV10 at one k-point, without spin. A cell counts as relaxed if no force is over 0.15 eV/Å. A learned potential proposes how the ions follow a strain or a field, and directions in which it slides are pinned. That can leave one cell's modulus a fifth too high. The moduli are Voigt's averages, an upper bound. Neighbours are counted within 1.32 times the cation's usual distance to its three nearest anions, and their means are over the cations. The mean bond length averages each kind of bond's median. The formation energy is from the elements' crystals and molecules, whose runs had their own cutoff and k-meshes, with no correction. The electrons' responses are plain r²SCAN's. The spectrum is of independent electrons on a finer mesh, with the empty bands raised by HSE06's shift. Tauc's line is fitted where α is 30,000 to 200,000 per cm, and no gap is given where it ends well below the cells' lowest transitions. The index is at 633 nm, from ε∞ in a finite field, with that spectrum's dispersion.", "check_against_measurements": {"summary": "Against measurements on dense films and bulk glasses of oxides and oxynitrides, this method's mean error, and its root-mean-square error in a change, were: density 1% low and 5% (45 cases); Young's modulus 18% low and 21% (29 cases); index 1% high and 3% (34 cases); dielectric constant κ 3% low and 37% (76 cases); Tauc gap 13% low and 23% (31 cases, and 1 with no value). Over amorphous materials of all sorts, they were 1% high and 2% for 50 bond lengths, and 1% high and 13% for 53 coordination numbers. No formation energy or thermal conductivity was compared.", "properties": {"density": {"bar": "met", "least_change_taken_as_resolved": "12%"}, "Young's modulus": {"bar": "missed, with an error in a change of 21% (23% among films), against a bar of 11% and 64% for predicting no change", "least_change_taken_as_resolved": "26%"}, "refractive index": {"bar": "missed, with an error in a change of 4.1% among films, against a bar of 3.5% and 19% for predicting no change", "least_change_taken_as_resolved": "7%"}, "dielectric constant κ": {"bar": "missed, with an error in a change of 37% (45% among films), against a bar of 15% and 90% for predicting no change", "least_change_taken_as_resolved": "57%"}, "mean bond length": {"bar": "missed, with an error in a change of 2.7% among films, against a bar of 2% and 22% for predicting no change", "least_change_taken_as_resolved": "4%"}, "mean coordination number": {"bar": "missed, with an error in a change of 13% (15% among films), against a bar of 10% and 69% for predicting no change", "least_change_taken_as_resolved": "17%"}}}, "atoms_in_the_cell": {"In": 10, "O": 63, "Sn": 19, "Zn": 10}, "density_g_per_cm3": 6.524, "youngs_modulus_gpa": 107.105, "mean_coordination": 5.359, "mean_bond_length_angstrom": 2.073, "formation_energy_ev_per_atom": -1.725, "bulk_modulus_gpa": 114.095, "shear_modulus_gpa": 39.859, "failures": [], "structure_from_the_learned_potential": {"cubic_cell_side_angstrom": 10.909, "positions_angstrom": {"In": [[3.237, 8.678, 4.379], [1.648, 1.939, 7.317], [9.362, 3.649, 6.687], [0.353, 10.511, 4.725], [3.007, 4.206, 10.844], [10.292, 8.126, 10.562], [9.844, 2.563, 3.279], [1.559, 4.53, 5.176], [4.065, 9.91, 7.118], [4.028, 0.82, 10.089]], "O": [[8.028, 7.954, 8.858], [8.415, 10.463, 6.618], [2.987, 5.643, 6.341], [0.074, 9.931, 0.901], [7.015, 2.841, 0.428], [2.904, 6.586, 3.713], [1.13, 8.625, 5.457], [3.874, 7.619, 1.037], [6.438, 4.025, 3.162], [7.084, 5.696, 10.472], [4.758, 4.91, 1.242], [6.101, 1.414, 2.941], [2.632, 8.64, 8.211], [5.71, 10.651, 0.185], [1.326, 0.839, 3.326], [8.548, 3.462, 4.8], [0.151, 6.799, 2.608], [9.21, 4.246, 2.056], [3.345, 10.704, 5.199], [5.649, 1.717, 6.05], [9.93, 9.212, 3.635], [6.545, 6.775, 7.007], [5.618, 1.539, 8.763], [0.773, 3.895, 10.669], [5.017, 8.968, 3.166], [8.398, 6.745, 4.032], [5.556, 6.348, 4.152], [3.693, 0.43, 2.265], [0.249, 0.637, 6.442], [4.207, 2.556, 0.223], [10.851, 9.002, 8.685], [0.546, 3.885, 3.375], [7.468, 9.893, 2.706], [0.231, 6.1, 5.621], [3.654, 5.951, 9.696], [2.087, 5.264, 1.483], [9.692, 1.437, 1.335], [1.705, 1.455, 0.44], [9.113, 5.28, 7.959], [4.322, 8.165, 6.04], [6.509, 3.967, 8.519], [2.656, 2.656, 5.558], [9.266, 3.197, 9.967], [1.427, 7.662, 0.085], [6.935, 7.127, 1.725], [9.411, 0.649, 3.779], [0.936, 6.24, 8.49], [6.107, 9.78, 7.892], [8.554, 9.168, 0.35], [5.439, 8.053, 9.944], [8.076, 0.282, 9.458], [2.812, 10.017, 10.627], [3.184, 3.364, 8.4], [3.887, 3.167, 3.134], [0.28, 1.052, 8.986], [9.559, 7.976, 6.321], [1.984, 9.094, 2.752], [9.968, 6.025, 0.067], [6.954, 8.964, 5.144], [3.018, 0.497, 8.209], [0.492, 3.645, 6.918], [5.418, 4.327, 6.025], [8.342, 2.074, 7.584]], "Sn": [[6.996, 9.505, 9.914], [5.586, 10.577, 2.191], [10.82, 2.024, 10.679], [6.72, 7.862, 3.503], [4.974, 3.04, 7.478], [7.705, 8.565, 6.94], [9.292, 10.376, 1.893], [4.848, 6.248, 5.982], [7.473, 2.249, 9.472], [5.493, 2.965, 1.749], [3.206, 7.974, 10.02], [1.862, 10.704, 1.523], [10.256, 7.391, 4.399], [0.521, 7.681, 7.2], [3.171, 1.491, 4.016], [2.096, 7.233, 1.971], [5.543, 6.595, 0.486], [7.343, 5.851, 8.561], [0.107, 5.017, 1.595]], "Zn": [[9.684, 0.46, 7.807], [8.255, 4.428, 0.413], [8.001, 4.992, 3.52], [4.238, 5.18, 3.181], [8.16, 10.422, 4.648], [6.415, 2.921, 4.731], [2.558, 5.268, 8.152], [10.543, 5.048, 9.334], [1.434, 10.258, 9.045], [6.849, 0.641, 7.131]]}}, "structure_relaxed_by_dft": {"cubic_cell_side_angstrom": 10.884, "positions_angstrom": {"In": [[3.216, 8.657, 4.38], [1.636, 1.944, 7.317], [9.354, 3.626, 6.664], [0.344, 10.497, 4.719], [2.999, 4.175, 10.816], [10.263, 8.092, 10.518], [9.841, 2.549, 3.273], [1.572, 4.535, 5.16], [4.062, 9.894, 7.104], [4.024, 0.809, 10.061]], "O": [[8.03, 7.931, 8.842], [8.405, 10.437, 6.602], [2.98, 5.633, 6.343], [0.079, 9.912, 0.89], [7.005, 2.829, 0.43], [2.886, 6.555, 3.72], [1.142, 8.621, 5.45], [3.867, 7.604, 1.04], [6.412, 4.024, 3.153], [7.066, 5.677, 10.443], [4.744, 4.889, 1.233], [6.095, 1.405, 2.947], [2.622, 8.607, 8.184], [5.699, 10.617, 0.185], [1.314, 0.858, 3.318], [8.527, 3.441, 4.783], [0.147, 6.782, 2.596], [9.194, 4.22, 2.06], [3.337, 10.687, 5.186], [5.612, 1.696, 6.018], [9.919, 9.19, 3.606], [6.523, 6.767, 6.998], [5.603, 1.528, 8.734], [0.775, 3.879, 10.629], [4.993, 8.949, 3.169], [8.378, 6.732, 4.012], [5.547, 6.338, 4.145], [3.683, 0.429, 2.264], [0.228, 0.684, 6.41], [4.206, 2.533, 0.225], [10.813, 8.998, 8.653], [0.557, 3.879, 3.379], [7.444, 9.863, 2.69], [0.242, 6.09, 5.603], [3.661, 5.934, 9.675], [2.086, 5.243, 1.475], [9.659, 1.426, 1.329], [1.701, 1.46, 0.44], [9.092, 5.268, 7.916], [4.32, 8.155, 6.031], [6.471, 3.96, 8.5], [2.662, 2.665, 5.566], [9.243, 3.196, 9.93], [1.419, 7.635, 0.082], [6.908, 7.115, 1.709], [9.382, 0.65, 3.776], [0.921, 6.242, 8.486], [6.1, 9.756, 7.881], [8.536, 9.132, 0.352], [5.428, 8.037, 9.912], [8.076, 0.284, 9.456], [2.81, 9.991, 10.603], [3.167, 3.35, 8.409], [3.865, 3.158, 3.115], [0.283, 1.049, 8.963], [9.539, 7.952, 6.304], [1.972, 9.07, 2.745], [9.932, 5.999, 0.065], [6.938, 8.946, 5.132], [3.01, 0.497, 8.185], [0.505, 3.665, 6.934], [5.408, 4.316, 6.006], [8.31, 2.07, 7.56]], "Sn": [[6.988, 9.48, 9.89], [5.566, 10.55, 2.187], [10.786, 2.015, 10.65], [6.704, 7.85, 3.489], [4.943, 3.027, 7.45], [7.692, 8.547, 6.923], [9.274, 10.337, 1.89], [4.837, 6.237, 5.971], [7.448, 2.248, 9.446], [5.485, 2.954, 1.745], [3.196, 7.953, 9.996], [1.858, 10.683, 1.521], [10.229, 7.375, 4.384], [0.529, 7.672, 7.179], [3.167, 1.495, 4.019], [2.094, 7.209, 1.968], [5.521, 6.567, 0.47], [7.33, 5.829, 8.534], [0.107, 5.005, 1.586]], "Zn": [[9.659, 0.44, 7.807], [8.246, 4.427, 0.415], [7.976, 4.981, 3.511], [4.24, 5.159, 3.174], [8.104, 10.434, 4.639], [6.425, 2.907, 4.723], [2.532, 5.252, 8.147], [10.513, 5.012, 9.296], [1.432, 10.234, 9.029], [6.835, 0.646, 7.102]]}}, "run_times": ["melt and quench on the learned potential PET-MAD-S 1.6 (with VASP's single points, to correct its pressure), 6 runs (97 to 102 atoms): 2,290 to 3,755 s each on 16 vCPUs (AMD EPYC, Intel Xeon).", "r²SCAN+rVV10 relaxation in VASP, 6 runs (97 to 102 atoms): 560 to 13,955 s each on 16 vCPUs (AMD EPYC, Intel Xeon).", "r²SCAN response to a field in VASP, 4 runs (97 to 102 atoms): 2,036 to 4,062 s each on 16 vCPUs (AMD EPYC).", "r²SCAN+rVV10 force constants in VASP, 4 runs (97 to 102 atoms): 1,579 to 1,780 s each on 16 vCPUs (AMD EPYC, Intel Xeon).", "r²SCAN+rVV10 elastic constants in VASP, 6 runs (97 to 102 atoms): 2,221 to 5,399 s each on 16 vCPUs (AMD EPYC, Intel Xeon).", "HSE06 levels in VASP, 4 runs (97 to 102 atoms): 248 to 398 s each on 16 vCPUs (AMD EPYC).", "r²SCAN optical spectrum in VASP, 4 runs (97 to 102 atoms): 1,007 to 2,459 s each on 16 vCPUs (AMD EPYC, Intel Xeon)."]}